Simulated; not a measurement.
{"formula": "Sb2Se3", "space_group": "Pnma", "property": "relaxed structure and ground state", "method": {"name": "PBE", "program": "VASP 6.6.1", "in_general": "The crystal is relaxed with density functional theory in VASP, a plane-wave PAW code, using PBE, a GGA functional, with spin. DFT starts from a learned potential's guess (PET-MAD or PET-OMat) where that lies near the starting structure, and from the starting structure too where the guess goes far. A few collinear magnetic orders are tried wherever a moment survives, and the relaxation keeps the starting symmetry unless such an order lowers it. All this is at 0 K, for perfectly ordered crystals, without zero-point energy, spin–orbit coupling, a Hubbard U or long-range dispersion forces. VASP gives the energies, forces and stresses, and our own optimiser moves the atoms and the cell, with the stress corrected for the finite cutoff."}, "values": {"volume_Å3_per_atom": 29.96, "density_g_per_cm3": 5.32, "formation_energy_eV_per_atom": -0.257, "band_gap_eV": 0.76, "least_direct_gap_eV": 0.79, "magnetic_order": "none"}, "structure": {"cell": {"a": 12.878, "b": 4.031, "c": 11.545}, "sites": [["Sb", "4c", 0.0364, 0.25, 0.1677], ["Sb", "4c", 0.3632, 0.25, 0.9629], ["Se", "4c", 0.0473, 0.25, 0.6329], ["Se", "4c", 0.2037, 0.25, 0.3092], ["Se", "4c", 0.3725, 0.25, 0.5472]], "relaxed_in": "PBE", "starting_structure": "a measured one from the Crystallography Open Database", "before_relaxation": {"space_group": "Pnma", "cell": {"a": 11.68, "b": 3.98, "c": 11.58}, "sites": [["Sb", "4c", 0.0305, 0.25, 0.172], ["Sb", "4c", 0.3522, 0.25, 0.9603], ["Se", "4c", 0.0534, 0.25, 0.6268], ["Se", "4c", 0.2132, 0.25, 0.3065], ["Se", "4c", 0.3698, 0.25, 0.5566]]}}, "measured": ["Measured at an unlisted temperature: a = 11.680 Å, b = 3.980 Å and c = 11.580 Å (Zeitschrift für anorganische und allgemeine Chemie 263, 280, 1953; COD 1537807). The relaxed volume is 11.3% larger. In the measured cell, the relaxed fractional coordinates put every atom within 0.14 Å of its measured place."], "notes_on_the_results": {"notes": ["Relaxed Sb₂Se₃: space group Pnma, 20 atoms in the primitive cell, 29.96 Å³ per atom, 5.32 g/cm³", "Neighbours: Sb1 has 6 Se (3 at 2.70 to 2.71 and 3 at 3.24 to 3.26 Å). Sb2 has 5 Se (1 at 2.62, 2 at 2.82 and 2 at 3.04 Å) [SbSe₅ square pyramid]. Se1 has 5 Sb (1 at 2.62, 2 at 3.04 and 2 at 3.24 Å). Se2 has 3 Sb (1 at 2.70 and 2 at 2.82 Å). Se3 has 3 Sb (2 at 2.71 and 1 at 3.26 Å, the nearest two 96° apart).", "The strongest bonds, judged by their lengths, form chains, and the shortest contact between those is Sb–Se at 3.26 Å.", "Formation energy: −0.257 eV per atom, from rhombohedral Sb (space group R-3m) and trigonal Se (space group P3_121).", "Magnetism: no moments survive from a start with parallel spins.", "Band gap (PBE): 0.76 eV, indirect, from a point near k = (0, 0, 0.18) to a point near k = (0, 0, 0.32). At their nearest, the two edges' k-points lie 0.07 Å⁻¹ apart. The least direct gap is 0.79 eV, at a point near k = (0, 0, 0.25). Here k is in the reciprocal axes of the conventional cell."]}, "run_times": {"this_calculation": ["VASP, PBE single point (20 atoms, 12 k-points, spin-polarised, light settings): 2.4 min on 32 vCPUs (Intel Xeon).", "The learned potential PET-OMat, finite-difference Hessian to precondition DFT's relaxation, 3 runs (20 atoms): 7 to 16 s each on 4 vCPUs (AMD EPYC), summing to 33 s.", "VASP, PBE relaxation, 3 runs (20 atoms): from 5.2 min (12 k-points, 4 steps) to 7.0 min (20 k-points, 4 steps) on 32 vCPUs (AMD EPYC), summing to 19 min.", "VASP, PBE single point with band energies (20 atoms, 40 k-points, bands at 90 k-points): 9.7 min on 32 vCPUs (Intel Xeon).", "Together these used 17 vCPU-hours."]}}